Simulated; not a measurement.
{"formula": "MnCr2O4", "space_group": "Fd-3m", "property": "phonon spectrum", "method": {"name": "harmonic phonons by finite displacements in r²SCAN+U", "program": "The DFT code for the forces and phonopy 4.13 for the interpolation, with our own scripts for the force constants and sums", "known_error": "In our tests of r²SCAN on magnetic insulators, mostly with a U, the highest optical frequency at Γ, without any longitudinal shift, was typically 1% from the measured one and at worst 35% (17 crystals), and the entropy, which lacks the spins' part, up to 22% too low (4)."}, "notes": ["The force constants are from frozen waves at 3 distinct wavevectors, on a superlattice that is at least 11 Å across.", "The LO–TO splitting is from Born charges and ε∞ found by perturbation theory with PBEsol+U, on the crystal as relaxed in PBEsol+U, with a U of 2.8 eV on Cr and 3.9 eV on Mn, so the longitudinal modes and the highest frequency are less sure than the rest.", "The sums over the modes are given whether or not the crystal survives to each temperature, and leave out anharmonicity, thermal expansion and the spins' part.", "The forces are those of its calculated ferrimagnetic order at 0 K.", "An instability between the calculated wavevectors could be missed, as could a weak one to a uniform strain.", "The Debye temperature is that of a Debye spectrum with the same mean frequency, and can lie far from the usual one, which rests on the sound waves.", "The dispersion's lines are in the reciprocal axes of the conventional cell, and run from Γ up to the wave that doubles the primitive cell. A point with * is interpolated, which is least sure for the lowest branches, and can make a real mode imaginary. At ζ = 0 the longitudinal modes have their shift for that direction.", "The remaining notes are on the crystal's structure and ground state.", "In our tests on oxides, the gap in r²SCAN with a U missed measured ones by 0.5 eV on average, and was about as often too wide as too narrow.", "r²SCAN+U can choose the wrong magnetic order, or give one to a crystal that really has none."], "caution": "The crystal's structure or ground state is in some doubt; see the notes after the results.", "values": {"has_imaginary_modes": false, "highest_frequency_cm-1": 683, "optical_frequencies_at_gamma_cm-1": [193, 193, 193, 196, 196, 196, 201, 201, 201, 321, 321, 385, 385, 385, 413, 413, 413, 432, 432, 432, 447, 447, 458, 458, 458, 470, 470, 489, 501, 501, 501, 584, 584, 584, 591, 591, 591, 639, 683], "frequencies_at_zone_boundary_cm-1": {"L": [99, 99, 143, 143, 175, 180, 205, 205, 211, 254, 272, 272, 275, 275, 306, 366, 366, 410, 423, 423, 439, 442, 446, 446, 447, 447, 456, 456, 463, 463, 524, 530, 530, 560, 568, 568, 584, 584, 619, 633, 673, 683], "X": [129, 129, 139, 139, 191, 191, 195, 195, 264, 264, 265, 265, 287, 287, 290, 290, 395, 395, 419, 419, 432, 432, 451, 451, 452, 452, 456, 456, 460, 460, 551, 551, 555, 555, 564, 564, 578, 578, 633, 633, 655, 655]}, "dispersion_cm-1": {"(ζ, 0, 0)": {"ζ = 0": [0, 0, 0, 193, 193, 193, 196, 196, 196, 201, 201, 207, 321, 321, 385, 385, 394, 413, 413, 413, 432, 432, 432, 447, 447, 458, 458, 470, 470, 489, 501, 501, 501, 530, 584, 584, 591, 591, 591, 639, 676, 683], "ζ = 1/2*": [83, 83, 140, 161, 161, 186, 203, 203, 211, 218, 229, 229, 303, 320, 349, 349, 386, 419, 419, 421, 433, 440, 443, 443, 447, 451, 457, 460, 460, 466, 520, 520, 534, 538, 579, 579, 587, 587, 616, 634, 665, 677], "ζ = 1": [129, 129, 139, 139, 191, 191, 195, 195, 264, 264, 265, 265, 287, 287, 290, 290, 395, 395, 419, 419, 432, 432, 451, 451, 452, 452, 456, 456, 460, 460, 551, 551, 555, 555, 564, 564, 578, 578, 633, 633, 655, 655]}, "(ζ, ζ, 0)": {"ζ = 0": [0, 0, 0, 193, 193, 193, 196, 196, 196, 201, 201, 207, 321, 321, 385, 385, 394, 413, 413, 413, 432, 432, 432, 447, 447, 458, 458, 470, 470, 489, 501, 501, 501, 530, 584, 584, 591, 591, 591, 639, 676, 683], "ζ = 1/2*": [91, 117, 153, 154, 177, 191, 191, 212, 221, 221, 223, 269, 271, 317, 346, 352, 354, 412, 413, 423, 437, 443, 447, 449, 449, 451, 452, 453, 458, 465, 525, 534, 538, 553, 565, 572, 584, 584, 622, 637, 667, 673], "ζ = 1": [129, 129, 139, 139, 191, 191, 195, 195, 264, 264, 265, 265, 287, 287, 290, 290, 395, 395, 419, 419, 432, 432, 451, 451, 452, 452, 456, 456, 460, 460, 551, 551, 555, 555, 564, 564, 578, 578, 633, 633, 655, 655]}, "(ζ, ζ, ζ)": {"ζ = 0": [0, 0, 0, 193, 193, 193, 196, 196, 196, 201, 201, 207, 321, 321, 385, 385, 394, 413, 413, 413, 432, 432, 432, 447, 447, 458, 458, 470, 470, 489, 501, 501, 501, 530, 584, 584, 591, 591, 591, 639, 676, 683], "ζ = 1/4*": [60, 60, 132, 169, 169, 188, 188, 205, 205, 223, 224, 224, 312, 312, 364, 370, 370, 412, 420, 420, 435, 441, 441, 448, 448, 455, 455, 458, 463, 463, 516, 516, 516, 543, 577, 577, 588, 588, 613, 633, 675, 682], "ζ = 1/2": [99, 99, 143, 143, 175, 180, 205, 205, 211, 254, 272, 272, 275, 275, 306, 366, 366, 410, 423, 423, 439, 442, 446, 446, 447, 447, 456, 456, 463, 463, 524, 530, 530, 560, 568, 568, 584, 584, 619, 633, 673, 683]}}, "density_of_states": {"bin_width_cm-1": 40, "percent_of_modes": [0, 1, 3, 6, 7, 8, 5, 4, 4, 3, 11, 20, 1, 8, 10, 4, 5, 0]}, "mean_frequency_cm-1": 397, "mean_frequency_by_element_cm-1": {"Mn": 209, "Cr": 325, "O": 480}, "debye_temperature_of_the_mean_frequency_K": 761, "widest_gap_cm-1": 12, "branch_groups": [{"branches": 30, "range_cm-1": [0, 489], "kinetic_energy_percent": {"O": 45, "Cr": 36, "Mn": 19}}, {"branches": 12, "range_cm-1": [501, 683], "kinetic_energy_percent": {"O": 89}}], "zero_point_energy_meV_per_atom": 73.8, "vibrational_free_energy_meV_per_atom": {"50 K": 74, "100 K": 73, "200 K": 67, "298 K": 55, "600 K": -18, "1000 K": -169}, "vibrational_entropy_J_per_K_mol_atoms": {"50 K": 0.5, "100 K": 2.6, "200 K": 9.0, "298 K": 15.3, "600 K": 30.0, "1000 K": 42.1}, "isochoric_heat_capacity_J_per_K_mol_atoms": {"50 K": 1.4, "100 K": 5.4, "200 K": 13.5, "298 K": 18.2, "600 K": 22.9, "1000 K": 24.2}, "isochoric_specific_heat_at_298_K_J_per_g_K": 0.572, "mean_on_site_force_constant_N_per_m": {"Mn": 171, "Cr": 377, "O": 232}, "rms_displacement_along_one_axis_at_298_K_Å": {"Mn": 0.071, "Cr": 0.057, "O": 0.068}, "rms_displacement_along_one_axis_at_0_K_Å": {"Mn": 0.041, "Cr": 0.035, "O": 0.051}}, "structure": {"origin_choice": 2, "cell": {"a": 8.45}, "sites": [["Mn", "8a", 0.125, 0.125, 0.125], ["Cr", "16d", 0.5, 0.5, 0.5], ["O", "32e", 0.2641, 0.2641, 0.2641]], "relaxed_in": "r²SCAN+U (U = 1.7 eV on Mn and 1 eV on Cr)", "starting_structure": "a measured one from the Crystallography Open Database"}, "ground_state": {"method": "r²SCAN+U", "program": "dft", "energy_above_hull_meV_per_atom": 0, "magnetic_order": "ferrimagnetic"}, "notes_on_the_results": {"notes": ["The optical frequencies at Γ are without the shift of the longitudinal modes, which takes none above the highest.", "The zone's boundary is listed only where a wave doubles the cell. The softest mode there has 49% of its kinetic energy on Cr, 29% on O and 22% on Mn, and moves the atoms mostly across the wavevector.", "The remaining notes are on the crystal's structure and ground state.", "The lowest calculated mixture of competing phases rests on the fitted energy of Cr, with which that metal's compounds are usually off by 0.1 eV for each of its atoms, and seldom by over 0.3. Alloys and other metal-rich compounds of Cr are left out in r²SCAN+U, and one of them might lower the mixture."]}, "run_times": {"this_property": ["r²SCAN+U single point (14 atoms, 128 k-points, spin-polarised): 8 s on 4 vCPUs (AMD EPYC).", "r²SCAN+U single point, 14 runs (spin-polarised): from 16 s (14 atoms, 128 k-points) to 50 s (28 atoms, 64 k-points) on 16 vCPUs (AMD EPYC), summing to 8.8 min.", "PBEsol+U single point, 2 runs (14 atoms, spin-polarised): 4 s (4×4×4 k-mesh) and 12 s (7×7×7 k-mesh) on 4 vCPUs (AMD EPYC).", "PBEsol+U relaxation (14 atoms, 4×4×4 k-mesh, spin-polarised, 5 steps): 10 s on 4 vCPUs (AMD EPYC).", "PBEsol+U single point with band energies, 3 runs (14 atoms, 7×7×7 k-mesh, spin-polarised): from 16 s (bands at 18 k-points) to 20 s (bands at 27 k-points) on 4 vCPUs (AMD EPYC), summing to 53 s.", "PBEsol+U DFPT permittivity and Born charges with their ground state (14 atoms, 5×5×5 k-mesh, spin-polarised): 35 s on 16 vCPUs (AMD EPYC).", "phonopy, phonon spectrum and thermal properties from given force constants (14 atoms): 3 s on 4 vCPUs (AMD EPYC).", "phonopy, phonon density of states from given force constants (14 atoms): 3 s on 4 vCPUs (AMD EPYC).", "phonopy, phonon dispersion from given force constants (14 atoms): 2 s on 4 vCPUs (AMD EPYC).", "Together these used 2.6 vCPU-hours."]}}